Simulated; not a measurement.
{"material": "ErAu on SiGe(110)", "family": "metallic compounds on silicon and germanium", "design": {"semiconductor": "SiGe", "face": "(110)", "contact": "ErAu"}, "name": "ErAu on SiGe(110)", "semiconductor": "SiGe", "semiconductor_face": "(110)", "contact": "ErAu", "contact_structure": "relaxed from COD 1510124", "contact_space_group": "Pm-3m", "spin": "none, so any magnetic order is left out", "terminating_element": null, "segregated_element": null, "method": "Periodic cells of alternating semiconductor and contact, each with two interfaces and its own orientation of the contact, which takes the strain. The learned potential PET-MAD chose each cell's endings and arrangement. Our DFT code then relaxed all but the semiconductor's middle in r²SCAN (PAW, 480 eV). A barrier joins r²SCAN's Fermi level to the bulk's HSE06 band edges through the electrostatic potential in that middle, with spin–orbit coupling in the valence edge. It and the interface energy are means of the cell's two interfaces. The interface energy is against the bulk semiconductor and the strained contact, whose strain energy is the learned potential's, at the chemical potentials given, which are in the middle of any range that is left free, and against the pure element for any added atoms. That with no reservoir has each cell at the potentials that favour it least, of those that the two crystals allow. A relaxation has settled once its forces are under 0.12 eV/Å and the next step promises under 0.03 eV, or once they are under 0.35 eV/Å and two steps have gained under 0.03 eV.", "check_against_measurements": {"summary": "This method failed its comparison with measurements on such contacts. Against published barriers of 12 compound contacts on Si and Ge, half of them sputtered nitrides and most with one reading, it was 0.30 eV off (root mean square). The difference between two contacts was 0.36 eV off, which is worse than the 0.26 eV of predicting none, and had the right sign in only 7 of 18 pairs that differ by 0.2 eV or more. Three of the nitrides, including the worst miss, had an amorphous layer at the interface, which the calculation lacks, but it fails without them too. SiGe and interface energies are unchecked. So these values are this method's, and aren't known to be a real contact's.", "properties": {}}, "known_limit": "Where our DFT code holds a lanthanide's 4f shell in the core, it uses pslibrary's PAW files with an added f projector. That projector was set by agreement with VASP, so a repeat in VASP isn't wholly independent.", "notes": ["the 4f electrons of Er are held in the core, as for a trivalent atom", "every interface is clean and at 0 K; the search lets the outer 3 to 4 Å of each crystal mix, which for a reactive metal can take up most or all of the contact, as that may be only 11 Å thick", "the search is short and can miss the lowest arrangement, and the barriers have no image lowering or band bending", "the k-mesh is shifted to leave out the zone's centre, so states at a band's very edge aren't sampled; a negative barrier means that the Fermi level lies in the band, and its size is rough", "VASP supplied the band edges' small steps from the k-mesh to the true extrema, and the spin–orbit shift", "the learned potential was given Y in place of Er", "SiGe is an ordered crystal, which stands for the alloy with equal parts"], "caution": "Some of these results are doubtful; see the notes after them.", "electron_barrier_eV": 0.62, "hole_barrier_eV": 0.41, "hse06_band_gap_eV": 1.03, "interface_energy_J_per_m2": 0.32, "interface_energy_with_no_reservoir_J_per_m2": 0.56, "values_are": "means over the cells", "cells_without_a_result": 0, "barrier_standard_error_eV": 0.1, "barrier_standard_error_is": "from these cells' scatter", "chemical_potentials_against_the_elements_eV": {"Si": 0.01, "Ge": 0.01, "Er": -0.97, "Au": -0.97}, "cells": [{"contact_face": "(210)", "contact_strains_percent": [4.5, -0.8], "area_angstrom2": 87.0, "formula": "Au20Er24Ge57Si52", "electron_barrier_eV": 0.52, "hole_barrier_eV": 0.51, "interface_energy_J_per_m2": 0.43, "rough_electron_barriers_at_the_semiconductors_upper_and_lower_faces_from_the_field_in_its_middle_eV": [0.46, 0.58], "k_mesh": [4, 2, 1], "largest_force_eV_per_angstrom": 0.101, "relaxation_settled": true, "thickest_mixed_layer_angstrom": 2.3, "contact_atoms": 44, "contact_atoms_over_3.6_angstrom_from_the_semiconductors": 18, "structure_from_the_learned_potential": {"lattice_angstrom": [[7.841, 0.0, 0.0], [0.0, 11.089, 0.0], [0.371, -0.607, 38.679]], "species": ["Er", "Er", "Er", "Au", "Au", "Au", "Au", "Er", "Er", "Au", "Si", "Ge", "Ge", "Er", "Er", "Er", "Ge", "Si", "Si", "Er", "Ge", "Si", "Si", "Ge", "Si", "Ge", "Ge", "Si", "Ge", "Ge", "Ge", "Si", "Si", "Ge", "Si", "Si", "Ge", "Si", "Si", "Si", "Si", "Ge", "Ge", "Ge", "Ge", "Si", "Si", "Si", "Si", "Ge", "Ge", "Ge", "Ge", "Si", "Si", "Si", "Si", "Ge", "Ge", "Ge", "Ge", "Si", "Si", "Si", "Si", "Ge", "Ge", "Ge", "Ge", "Si", "Si", "Si", "Si", "Ge", "Ge", "Ge", "Ge", "Si", "Si", "Si", "Si", "Ge", "Ge", "Ge", "Ge", "Si", "Si", "Si", "Si", "Ge", "Ge", "Ge", "Ge", "Ge", "Ge", "Si", "Ge", "Ge", "Si", "Si", "Si", "Si", "Ge", "Si", "Ge", "Si", "Ge", "Si", "Ge", "Ge", "Ge", "Si", "Si", "Ge", "Ge", "Si", "Si", "Er", "Ge", "Ge", "Si", "Ge", "Ge", "Er", "Er", "Ge", "Au", "Er", "Au", "Au", "Er", "Er", "Au", "Au", "Au", "Er", "Er", "Er", "Au", "Au", "Au", "Er", "Er", "Er", "Au", "Au", "Au", "Er", "Er", "Er", "Au", "Au", "Au"], "cartesian_positions_angstrom": [[3.197, 7.219, -15.973], [3.211, 3.819, -15.803], [2.705, 10.923, -15.728], [5.212, 1.705, -15.419], [5.286, 9.193, -15.371], [5.764, 5.596, -15.35], [7.579, 11.027, -14.804], [0.102, 2.898, -14.345], [0.037, 8.045, -14.381], [1.814, 5.669, -13.687], [3.004, 1.846, -13.678], [3.142, 8.9, -13.508], [4.98, 3.355, -13.176], [5.275, 11.065, -12.72], [4.78, 6.375, -12.615], [1.512, 11.003, -12.234], [7.491, 4.904, -12.084], [1.586, 7.775, -11.948], [6.838, 2.407, -11.761], [2.414, 3.696, -11.551], [7.091, 8.86, -11.511], [3.824, 11.045, -10.061], [4.085, 5.57, -9.901], [1.818, 1.364, -9.8], [7.678, 10.841, -9.782], [5.866, 1.348, -9.782], [6.12, 7.085, -9.791], [0.119, 5.534, -9.78], [2.096, 6.927, -9.741], [3.94, 9.771, -7.956], [3.938, 4.162, -7.913], [1.945, 2.735, -7.86], [5.877, 2.759, -7.845], [0.0, 4.13, -7.842], [2.002, 8.361, -7.83], [5.86, 8.331, -7.788], [7.838, 9.647, -7.743], [0.017, 0.021, -5.863], [-0.002, 5.547, -5.892], [3.932, -0.015, -5.917], [3.907, 5.516, -5.901], [5.857, 6.907, -5.868], [5.881, 1.383, -5.879], [1.974, 6.933, -5.893], [1.99, 1.387, -5.871], [1.96, 2.772, -3.921], [1.96, 8.317, -3.921], [5.881, 2.772, -3.921], [5.881, 8.317, -3.921], [0.0, 9.703, -3.921], [0.0, 4.158, -3.921], [3.921, 9.703, -3.921], [3.921, 4.158, -3.921], [3.921, 5.545, -1.96], [3.921, 0.0, -1.96], [0.0, 5.545, -1.96], [0.0, 0.0, -1.96], [1.96, 1.386, -1.96], [1.96, 6.931, -1.96], [5.881, 1.386, -1.96], [5.881, 6.931, -1.96], [5.881, 8.317, 0.0], [5.881, 2.772, 0.0], [1.96, 8.317, 0.0], [1.96, 2.772, 0.0], [3.921, 4.158, 0.0], [3.921, 9.703, 0.0], [0.0, 4.158, 0.0], [0.0, 9.703, 0.0], [0.0, 0.0, 1.96], [0.0, 5.545, 1.96], [3.921, 0.0, 1.96], [3.921, 5.545, 1.96], [5.881, 6.931, 1.96], [5.881, 1.386, 1.96], [1.96, 6.931, 1.96], [1.96, 1.386, 1.96], [1.96, 2.772, 3.921], [1.96, 8.317, 3.921], [5.881, 2.772, 3.921], [5.881, 8.317, 3.921], [0.0, 9.703, 3.921], [0.0, 4.158, 3.921], [3.921, 9.703, 3.921], [3.921, 4.158, 3.921], [3.914, 5.545, 5.885], [3.916, 0.001, 5.874], [-0.0, 5.551, 5.878], [-0.001, -0.016, 5.892], [1.953, 1.386, 5.889], [1.96, 6.924, 5.893], [5.884, 1.394, 5.889], [5.878, 6.921, 5.875], [3.923, 9.668, 7.806], [0.004, 9.652, 7.844], [5.879, 2.833, 7.825], [0.013, 4.196, 7.854], [3.89, 4.176, 7.857], [1.942, 2.779, 7.857], [5.875, 8.273, 7.852], [1.97, 8.276, 7.891], [3.918, 11.112, 9.693], [5.881, 1.353, 9.674], [7.816, 11.07, 9.762], [1.939, 1.36, 9.785], [-0.01, 5.555, 9.855], [5.865, 6.928, 9.85], [3.924, 5.492, 9.889], [1.955, 6.999, 9.965], [3.996, 10.006, 11.753], [7.77, 4.018, 11.728], [5.776, 8.387, 11.754], [5.991, 2.445, 11.786], [7.668, 9.895, 11.846], [4.068, 4.002, 11.802], [1.998, 2.64, 11.847], [1.971, 8.732, 11.912], [2.061, 5.836, 12.777], [6.999, 0.829, 13.442], [5.872, 7.088, 13.798], [7.299, 5.101, 13.912], [1.783, 1.336, 13.906], [1.898, 8.3, 14.289], [4.023, 10.305, 14.589], [4.034, 3.184, 14.536], [3.7, 6.543, 15.122], [5.86, 1.161, 15.871], [0.441, 10.354, 15.84], [6.043, 8.554, 15.925], [6.016, 4.63, 16.067], [0.502, 2.955, 16.077], [0.61, 6.592, 16.143], [2.874, 1.017, 16.886], [2.833, 4.609, 17.01], [2.819, 8.645, 17.182], [5.07, 6.694, 17.93], [5.239, 10.384, 18.11], [5.107, 2.843, 18.111], [7.435, 4.866, 18.683], [7.604, 8.429, 18.522], [7.626, 1.191, 18.449], [2.0, 6.604, 19.481], [1.964, 10.428, 19.324], [1.988, 3.078, 19.448], [4.376, 4.84, 20.309], [4.25, 8.632, 20.498], [4.237, 1.088, 20.559], [6.708, 6.708, 21.048], [6.715, 10.398, 21.219], [6.751, 2.965, 21.099], [1.056, 4.843, 22.254], [1.264, 8.413, 21.553], [1.33, 1.298, 21.62]]}, "structure_relaxed_in_r2scan": {"lattice_angstrom": [[7.841, 0.0, 0.0], [0.0, 11.089, 0.0], [0.372, -0.584, 38.463]], "species": ["Er", "Er", "Er", "Au", "Au", "Au", "Au", "Er", "Er", "Au", "Si", "Ge", "Ge", "Er", "Er", "Er", "Ge", "Si", "Si", "Er", "Ge", "Si", "Si", "Ge", "Si", "Ge", "Ge", "Si", "Ge", "Ge", "Ge", "Si", "Si", "Ge", "Si", "Si", "Ge", "Si", "Si", "Si", "Si", "Ge", "Ge", "Ge", "Ge", "Si", "Si", "Si", "Si", "Ge", "Ge", "Ge", "Ge", "Si", "Si", "Si", "Si", "Ge", "Ge", "Ge", "Ge", "Si", "Si", "Si", "Si", "Ge", "Ge", "Ge", "Ge", "Si", "Si", "Si", "Si", "Ge", "Ge", "Ge", "Ge", "Si", "Si", "Si", "Si", "Ge", "Ge", "Ge", "Ge", "Si", "Si", "Si", "Si", "Ge", "Ge", "Ge", "Ge", "Ge", "Ge", "Si", "Ge", "Ge", "Si", "Si", "Si", "Si", "Ge", "Si", "Ge", "Si", "Ge", "Si", "Ge", "Ge", "Ge", "Si", "Si", "Ge", "Ge", "Si", "Si", "Er", "Ge", "Ge", "Si", "Ge", "Ge", "Er", "Er", "Ge", "Au", "Er", "Au", "Au", "Er", "Er", "Au", "Au", "Au", "Er", "Er", "Er", "Au", "Au", "Au", "Er", "Er", "Er", "Au", "Au", "Au", "Er", "Er", "Er", "Au", "Au", "Au"], "cartesian_positions_angstrom": [[3.15, 7.243, -15.868], [3.197, 3.836, -15.735], [2.724, 10.903, -15.672], [5.184, 1.701, -15.377], [5.295, 9.192, -15.364], [5.729, 5.616, -15.321], [7.575, 10.999, -14.701], [0.126, 2.862, -14.306], [-0.005, 8.051, -14.328], [1.731, 5.632, -13.666], [2.988, 1.833, -13.641], [3.221, 8.946, -13.451], [4.937, 3.34, -13.175], [5.27, 11.105, -12.697], [4.669, 6.29, -12.665], [1.557, 10.972, -12.234], [7.444, 4.888, -12.115], [1.631, 7.755, -11.993], [6.833, 2.411, -11.778], [2.388, 3.681, -11.556], [7.12, 8.888, -11.487], [3.84, 11.056, -10.047], [4.064, 5.57, -9.924], [1.835, 1.368, -9.816], [7.684, 10.858, -9.788], [5.869, 1.367, -9.8], [6.12, 7.09, -9.805], [0.111, 5.533, -9.814], [2.088, 6.934, -9.772], [3.946, 9.775, -7.955], [3.943, 4.17, -7.921], [1.948, 2.728, -7.852], [5.888, 2.767, -7.85], [0.012, 4.138, -7.858], [2.002, 8.357, -7.845], [5.862, 8.33, -7.784], [7.838, 9.657, -7.75], [0.018, 0.025, -5.864], [0.003, 5.548, -5.898], [3.934, -0.014, -5.916], [3.908, 5.516, -5.902], [5.86, 6.906, -5.868], [5.88, 1.387, -5.881], [1.975, 6.936, -5.898], [1.993, 1.389, -5.866], [1.96, 2.772, -3.921], [1.96, 8.317, -3.921], [5.881, 2.772, -3.921], [5.881, 8.317, -3.921], [0.0, 9.703, -3.921], [0.0, 4.158, -3.921], [3.921, 9.703, -3.921], [3.921, 4.158, -3.921], [3.921, 5.545, -1.96], [3.921, 0.0, -1.96], [0.0, 5.545, -1.96], [0.0, 0.0, -1.96], [1.96, 1.386, -1.96], [1.96, 6.931, -1.96], [5.881, 1.386, -1.96], [5.881, 6.931, -1.96], [5.881, 8.317, 0.0], [5.881, 2.772, 0.0], [1.96, 8.317, 0.0], [1.96, 2.772, 0.0], [3.921, 4.158, 0.0], [3.921, 9.703, 0.0], [0.0, 4.158, 0.0], [0.0, 9.703, 0.0], [0.0, 0.0, 1.96], [0.0, 5.545, 1.96], [3.921, 0.0, 1.96], [3.921, 5.545, 1.96], [5.881, 6.931, 1.96], [5.881, 1.386, 1.96], [1.96, 6.931, 1.96], [1.96, 1.386, 1.96], [1.96, 2.772, 3.921], [1.96, 8.317, 3.921], [5.881, 2.772, 3.921], [5.881, 8.317, 3.921], [0.0, 9.703, 3.921], [0.0, 4.158, 3.921], [3.921, 9.703, 3.921], [3.921, 4.158, 3.921], [3.917, 5.54, 5.894], [3.92, -0.008, 5.884], [0.008, 5.55, 5.881], [0.004, -0.02, 5.896], [1.959, 1.385, 5.892], [1.968, 6.928, 5.9], [5.884, 1.392, 5.893], [5.879, 6.921, 5.882], [3.931, 9.681, 7.837], [0.004, 9.639, 7.844], [5.889, 2.832, 7.827], [0.026, 4.19, 7.853], [3.896, 4.176, 7.878], [1.954, 2.768, 7.864], [5.872, 8.266, 7.865], [1.986, 8.279, 7.901], [3.944, 11.102, 9.746], [5.896, 1.368, 9.689], [7.82, 11.064, 9.747], [1.948, 1.349, 9.8], [0.006, 5.543, 9.858], [5.881, 6.914, 9.872], [3.952, 5.461, 9.934], [1.97, 6.979, 9.981], [4.02, 9.978, 11.812], [7.814, 4.042, 11.75], [5.792, 8.35, 11.787], [6.051, 2.458, 11.798], [7.662, 9.885, 11.826], [4.073, 3.961, 11.895], [2.007, 2.617, 11.85], [1.978, 8.717, 11.927], [2.076, 5.84, 12.793], [7.004, 0.77, 13.461], [5.883, 7.08, 13.866], [7.366, 5.12, 13.93], [1.704, 1.389, 13.926], [1.87, 8.291, 14.316], [3.958, 10.317, 14.628], [3.926, 3.175, 14.653], [3.674, 6.548, 15.127], [5.854, 1.155, 15.859], [0.486, 10.384, 15.93], [6.092, 8.652, 15.904], [6.001, 4.628, 16.022], [0.476, 3.008, 16.096], [0.557, 6.622, 16.14], [2.881, 1.024, 16.905], [2.812, 4.619, 17.023], [2.803, 8.623, 17.247], [5.089, 6.729, 17.844], [5.2, 10.421, 18.058], [5.133, 2.866, 18.082], [7.453, 4.878, 18.614], [7.606, 8.467, 18.504], [7.64, 1.163, 18.398], [1.984, 6.618, 19.41], [1.978, 10.441, 19.296], [1.979, 3.091, 19.38], [4.34, 4.869, 20.237], [4.236, 8.645, 20.371], [4.228, 1.116, 20.466], [6.678, 6.738, 20.937], [6.716, 10.426, 21.125], [6.724, 2.988, 21.042], [1.038, 4.877, 22.083], [1.222, 8.424, 21.431], [1.288, 1.313, 21.489]]}}, {"contact_face": "(110)", "contact_strains_percent": [-4.0, -4.0], "area_angstrom2": 65.2, "formula": "Au23Er24Ge40Si38", "electron_barrier_eV": 0.72, "hole_barrier_eV": 0.31, "interface_energy_J_per_m2": 0.21, "rough_electron_barriers_at_the_semiconductors_upper_and_lower_faces_from_the_field_in_its_middle_eV": [0.66, 0.78], "k_mesh": [4, 4, 1], "largest_force_eV_per_angstrom": 0.107, "relaxation_settled": true, "thickest_mixed_layer_angstrom": 2.9, "contact_atoms": 47, "contact_atoms_over_3.6_angstrom_from_the_semiconductors": 27, "structure_from_the_learned_potential": {"lattice_angstrom": [[3.921, 5.545, 0.0], [-7.841, 5.545, 0.0], [3.244, -2.208, 41.878]], "species": ["Au", "Au", "Er", "Er", "Au", "Er", "Er", "Au", "Au", "Au", "Er", "Er", "Er", "Er", "Au", "Au", "Si", "Si", "Ge", "Ge", "Si", "Ge", "Ge", "Ge", "Si", "Si", "Ge", "Si", "Si", "Si", "Ge", "Si", "Ge", "Ge", "Si", "Si", "Si", "Ge", "Ge", "Ge", "Si", "Si", "Si", "Ge", "Ge", "Ge", "Si", "Si", "Si", "Ge", "Ge", "Ge", "Si", "Si", "Si", "Ge", "Ge", "Ge", "Si", "Si", "Si", "Ge", "Ge", "Ge", "Si", "Si", "Si", "Ge", "Ge", "Ge", "Si", "Si", "Si", "Ge", "Ge", "Ge", "Ge", "Ge", "Si", "Si", "Ge", "Si", "Si", "Si", "Ge", "Ge", "Ge", "Si", "Er", "Ge", "Er", "Ge", "Er", "Er", "Si", "Ge", "Ge", "Au", "Au", "Si", "Au", "Er", "Er", "Er", "Er", "Au", "Au", "Au", "Au", "Au", "Au", "Au", "Au", "Er", "Er", "Er", "Er", "Au", "Au", "Au", "Au", "Er", "Er", "Er", "Er"], "cartesian_positions_angstrom": [[-1.53, 3.935, -17.464], [-3.49, 9.462, -17.417], [1.33, 4.335, -17.152], [-4.55, 4.349, -17.151], [0.897, 7.19, -16.516], [-1.994, 6.693, -16.658], [-0.041, 1.158, -16.618], [-4.98, 7.135, -16.448], [-0.968, 8.582, -14.596], [1.013, 3.003, -14.533], [-1.943, 3.61, -14.426], [-3.972, 9.045, -14.423], [0.617, 5.95, -13.856], [-5.35, 5.821, -13.634], [-2.48, 6.382, -13.626], [-0.497, 0.825, -13.502], [-1.986, 8.35, -11.982], [1.975, 2.843, -11.97], [-3.719, 4.079, -11.85], [-0.132, 4.082, -11.777], [-1.891, 2.428, -11.757], [-3.936, 9.946, -11.707], [-5.816, 6.969, -9.929], [-1.968, 6.988, -9.896], [-3.873, 5.519, -9.89], [-0.072, 5.5, -9.821], [1.92, 6.841, -9.689], [-7.796, 5.605, -9.697], [-5.859, 8.324, -7.911], [-1.944, 8.312, -7.876], [-3.925, 4.19, -7.866], [-1.99, 2.774, -7.81], [-0.015, 4.138, -7.848], [-3.889, 9.699, -7.804], [-3.924, 5.555, -5.887], [-7.834, 5.557, -5.868], [-0.003, 5.53, -5.884], [-1.951, 6.931, -5.898], [-5.875, 6.951, -5.913], [1.951, 6.92, -5.867], [-1.96, 8.317, -3.921], [-5.881, 8.317, -3.921], [-1.96, 2.772, -3.921], [-3.921, 4.158, -3.921], [-3.921, 9.703, -3.921], [0.0, 4.158, -3.921], [-3.921, 5.545, -1.96], [0.0, 0.0, -1.96], [0.0, 5.545, -1.96], [-1.96, 6.931, -1.96], [-5.881, 6.931, -1.96], [1.96, 6.931, -1.96], [-1.96, 8.317, 0.0], [-5.881, 8.317, 0.0], [-1.96, 2.772, 0.0], [-3.921, 4.158, 0.0], [-3.921, 9.703, 0.0], [0.0, 4.158, 0.0], [-3.921, 5.545, 1.96], [-7.841, 5.545, 1.96], [0.0, 5.545, 1.96], [-1.96, 6.931, 1.96], [-5.881, 6.931, 1.96], [1.96, 6.931, 1.96], [-1.96, 8.317, 3.921], [1.96, 2.772, 3.921], [-1.96, 2.772, 3.921], [-3.921, 4.158, 3.921], [-3.921, 9.703, 3.921], [0.0, 4.158, 3.921], [-3.918, 5.579, 5.863], [-7.87, 5.516, 5.886], [0.019, 5.54, 5.911], [-1.938, 6.942, 5.901], [-5.913, 6.91, 5.875], [1.966, 6.944, 5.888], [-3.911, 4.167, 7.792], [-3.972, 9.627, 7.822], [-1.944, 2.803, 7.845], [-1.962, 8.325, 7.885], [0.021, 4.192, 7.919], [-5.925, 8.214, 7.894], [-3.748, 5.526, 9.771], [3.743, 5.478, 9.765], [-1.96, 1.525, 9.843], [-5.959, 6.852, 9.904], [-1.916, 7.136, 9.973], [-0.01, 5.563, 9.956], [-2.083, 9.776, 11.554], [-3.062, 4.092, 11.732], [-0.003, 3.076, 11.745], [2.694, 4.329, 11.723], [-4.149, 7.108, 12.247], [0.713, 6.786, 12.552], [-1.852, 5.452, 13.405], [-6.528, 6.259, 13.745], [-3.854, 9.538, 13.897], [-1.831, 7.836, 14.15], [-4.067, 4.596, 14.283], [-0.687, 2.093, 14.433], [0.242, 4.467, 14.491], [-5.531, 8.053, 15.889], [-1.849, 5.436, 16.363], [0.467, 7.902, 16.202], [-3.75, 10.953, 16.42], [-4.702, 5.249, 16.993], [-0.643, 2.655, 16.995], [-2.605, 8.176, 17.016], [1.201, 5.199, 17.033], [-6.456, 6.955, 18.807], [-2.804, 3.738, 18.805], [-4.775, 9.27, 18.78], [-0.578, 6.945, 18.963], [-1.925, 9.662, 19.393], [2.464, 6.535, 19.526], [-3.469, 6.545, 19.495], [0.032, 4.113, 19.409], [-4.172, 5.789, 22.49], [-0.539, 2.607, 21.888], [-2.504, 8.132, 21.86], [1.712, 5.793, 22.487], [0.38, 8.52, 21.746], [-3.149, 10.957, 22.442], [-1.203, 5.427, 22.457], [-5.495, 8.522, 21.736]]}, "structure_relaxed_in_r2scan": {"lattice_angstrom": [[3.921, 5.545, 0.0], [-7.841, 5.545, 0.0], [3.215, -2.239, 41.491]], "species": ["Au", "Au", "Er", "Er", "Au", "Er", "Er", "Au", "Au", "Au", "Er", "Er", "Er", "Er", "Au", "Au", "Si", "Si", "Ge", "Ge", "Si", "Ge", "Ge", "Ge", "Si", "Si", "Ge", "Si", "Si", "Si", "Ge", "Si", "Ge", "Ge", "Si", "Si", "Si", "Ge", "Ge", "Ge", "Si", "Si", "Si", "Ge", "Ge", "Ge", "Si", "Si", "Si", "Ge", "Ge", "Ge", "Si", "Si", "Si", "Ge", "Ge", "Ge", "Si", "Si", "Si", "Ge", "Ge", "Ge", "Si", "Si", "Si", "Ge", "Ge", "Ge", "Si", "Si", "Si", "Ge", "Ge", "Ge", "Ge", "Ge", "Si", "Si", "Ge", "Si", "Si", "Si", "Ge", "Ge", "Ge", "Si", "Er", "Ge", "Er", "Ge", "Er", "Er", "Si", "Ge", "Ge", "Au", "Au", "Si", "Au", "Er", "Er", "Er", "Er", "Au", "Au", "Au", "Au", "Au", "Au", "Au", "Au", "Er", "Er", "Er", "Er", "Au", "Au", "Au", "Au", "Er", "Er", "Er", "Er"], "cartesian_positions_angstrom": [[-1.521, 4.007, -17.372], [-3.458, 9.518, -17.31], [1.359, 4.396, -17.051], [-4.487, 4.482, -17.04], [0.97, 7.236, -16.453], [-1.907, 6.767, -16.567], [-0.007, 1.184, -16.534], [-4.932, 7.214, -16.383], [-0.949, 8.7, -14.572], [1.017, 3.058, -14.511], [-1.923, 3.67, -14.37], [-3.958, 9.063, -14.35], [0.605, 6.008, -13.862], [-5.35, 5.902, -13.638], [-2.419, 6.433, -13.663], [-0.492, 0.836, -13.468], [-2.05, 8.291, -11.945], [1.971, 2.827, -11.932], [-3.81, 4.036, -11.899], [-0.105, 4.116, -11.797], [-1.885, 2.467, -11.755], [-3.958, 9.933, -11.68], [-5.827, 6.951, -9.898], [-2.005, 6.947, -9.872], [-3.907, 5.468, -9.884], [-0.077, 5.495, -9.813], [1.907, 6.85, -9.698], [-7.814, 5.606, -9.678], [-5.867, 8.324, -7.891], [-1.968, 8.29, -7.863], [-3.944, 4.158, -7.86], [-1.996, 2.765, -7.812], [-0.026, 4.134, -7.845], [-3.901, 9.697, -7.793], [-3.932, 5.539, -5.891], [-7.841, 5.553, -5.862], [-0.007, 5.524, -5.883], [-1.962, 6.919, -5.889], [-5.879, 6.946, -5.905], [1.947, 6.922, -5.866], [-1.96, 8.317, -3.921], [-5.881, 8.317, -3.921], [-1.96, 2.772, -3.921], [-3.921, 4.158, -3.921], [-3.921, 9.703, -3.921], [0.0, 4.158, -3.921], [-3.921, 5.545, -1.96], [0.0, 0.0, -1.96], [0.0, 5.545, -1.96], [-1.96, 6.931, -1.96], [-5.881, 6.931, -1.96], [1.96, 6.931, -1.96], [-1.96, 8.317, 0.0], [-5.881, 8.317, 0.0], [-1.96, 2.772, 0.0], [-3.921, 4.158, 0.0], [-3.921, 9.703, 0.0], [0.0, 4.158, 0.0], [-3.921, 5.545, 1.96], [-7.841, 5.545, 1.96], [0.0, 5.545, 1.96], [-1.96, 6.931, 1.96], [-5.881, 6.931, 1.96], [1.96, 6.931, 1.96], [-1.96, 8.317, 3.921], [1.96, 2.772, 3.921], [-1.96, 2.772, 3.921], [-3.921, 4.158, 3.921], [-3.921, 9.703, 3.921], [0.0, 4.158, 3.921], [-3.935, 5.576, 5.864], [-7.886, 5.522, 5.886], [0.012, 5.55, 5.903], [-1.952, 6.935, 5.889], [-5.93, 6.916, 5.884], [1.954, 6.963, 5.902], [-3.938, 4.168, 7.795], [-3.978, 9.622, 7.816], [-1.954, 2.823, 7.871], [-1.982, 8.319, 7.859], [-0.0, 4.231, 7.927], [-5.952, 8.241, 7.887], [-3.848, 5.605, 9.725], [3.733, 5.469, 9.75], [-1.937, 1.53, 9.879], [-6.012, 6.919, 9.94], [-1.959, 7.147, 9.957], [-0.033, 5.601, 9.986], [-2.094, 9.745, 11.474], [-3.111, 4.196, 11.686], [-0.052, 3.156, 11.72], [2.715, 4.249, 11.644], [-4.154, 7.082, 12.256], [0.747, 6.906, 12.577], [-1.809, 5.456, 13.304], [-6.57, 6.23, 13.717], [-3.802, 9.516, 13.844], [-1.792, 7.828, 14.015], [-3.85, 4.361, 14.265], [-0.702, 2.157, 14.386], [0.354, 4.529, 14.36], [-5.679, 8.133, 15.893], [-1.722, 5.213, 16.226], [0.26, 7.908, 16.308], [-3.582, 10.844, 16.375], [-4.602, 5.457, 16.87], [-0.74, 2.431, 16.909], [-2.722, 7.92, 16.889], [1.322, 5.316, 16.888], [-6.433, 6.873, 18.829], [-2.772, 3.715, 18.681], [-4.756, 9.241, 18.635], [-0.503, 6.878, 19.294], [-1.842, 9.544, 19.108], [2.484, 6.508, 19.424], [-3.468, 6.51, 19.371], [0.118, 4.044, 19.148], [-4.069, 5.86, 22.337], [-0.483, 2.659, 21.613], [-2.45, 8.155, 21.563], [1.862, 5.853, 22.349], [0.434, 8.641, 21.612], [-3.028, 10.978, 22.119], [-1.071, 5.487, 22.143], [-5.447, 8.608, 21.559]]}}], "notes_on_the_results": {"notes": ["in all of its cells the two crystals have mixed, so the interface isn't abrupt: the barrier there is that of the mixed layer found, and not of the contact's own crystal and face, and the interface energy includes the heat of that reaction, as far as this thin cell and short search let it go", "the search could add or remove atoms at the chemical potentials given, as if from a reservoir, and the interface energy includes what that gained; had the two crystals been their only source, with pure elements left over, the same cells would give 0.56 J/m², or less if those elements reacted in turn"]}, "run_times": ["structure search with the learned potential PET-MAD, 2 runs (125 to 153 atoms): 326 to 636 s each on 16 vCPUs (AMD EPYC, Intel Xeon).", "r²SCAN relaxation in our DFT code, 2 runs (125 to 153 atoms): 157 to 254 s each on 16 vCPUs (AMD EPYC).", "r²SCAN single point in our DFT code (153 atoms): 722 s on 16 vCPUs (AMD EPYC).", "r²SCAN single point in our DFT code (125 atoms): 346 s on 16 vCPUs (AMD EPYC)."]}